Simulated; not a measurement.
{"formula": "Na2Te2O7", "space_group": "Imma", "property": "lattice thermal conductivity", "of": {"temperature_K": 300}, "method": {"name": "the phonons' Boltzmann equation with three-phonon, four-phonon and isotope scattering, and wave-like tunnelling between branches, on forces from r²SCAN", "program": "The DFT code, phono3py 4.13 and FourPhonon 1.3, with our own scripts for the force constants", "known_error": "In our test of r²SCAN near 300 K on 44 crystals that are bonded in three dimensions, it lay typically 13% above single crystals' measured values and 50% above polycrystals', and one in ten was off by a factor of 2."}, "notes": ["The crystal is taken as perfectly ordered, and any mixing of its elements on one kind of site, as in a solid solution, would usually lower the conductivity, and greatly if their masses differ widely.", "The conductivity is a mean over directions, for the perfect lattice as it is at 0 K, whether or not that survives to this temperature.", "The force constants were fitted to the forces in 64 randomly displaced supercells, with Born charges found by perturbation theory with r²SCAN.", "The strongest bonds set the cubic forces' share, which says little of a loosely held atom.", "The carriers' medians are weighted by the heat that each mode carries, and that of the free path needn't be the product of the other two. These medians follow whichever modes still carry the heat, so more scattering can raise them.", "Branches are counted from the lowest at each wavevector.", "The phonons' mesh has 250 wavevectors, and a listed mode's share of the heat is that of all its equivalent wavevectors together. The modes nearest Γ also stand for the longer waves that the mesh misses, so their shares, and those of the lowest frequencies, depend on the mesh. The four-phonon rates are sampled at random, so the lifetime and share of a mode that is scattered mostly that way can be far off.", "Tunnelling between branches is in the conductivity, and is left out of the shares of the heat and of the medians.", "An element's sites are numbered in the order in which the structure lists them.", "Wavevectors q are in the reciprocal axes of the conventional cell. After ≡ comes the shortest equivalent one.", "The values leave out spin–orbit coupling.", "The remaining notes are on the crystal's structure and ground state.", "The gap in r²SCAN is typically 20 to 30% too narrow, by our tests."], "structure": {"cell": {"a": 7.251, "b": 10.124, "c": 7.46}, "sites": [["Na", "4a", 0, 0, 0], ["Na", "4c", 0.25, 0.25, 0.25], ["Te", "4b", 0, 0, 0.5], ["Te", "4d", 0.25, 0.25, 0.75], ["O", "4e", 0, 0.25, 0.8406], ["O", "8h", 0, 0.0815, 0.2816], ["O", "16j", 0.2069, 0.1208, 0.5689]], "relaxed_in": "r²SCAN", "starting_structure": "a calculated one from the Materials Project"}, "values": {"conductivity_W_per_m_K": 2.9, "conductivity_by_axis_W_per_m_K": {"a": 2.7, "b": 3.3, "c": 2.5}, "isotopically_pure_conductivity_W_per_m_K": 2.9, "conductivity_in_100_nm_grains_W_per_m_K": 2.3, "conductivity_by_axis_within_one_100_nm_grain_W_per_m_K": {"a": 2.3, "b": 2.7, "c": 2.1}, "frequency_below_which_heat_is_carried_in_100_nm_grains_cm-1": {"50%": 76, "90%": 311}, "percent_of_heat_by_the_lowest_three_branches_in_100_nm_grains": 65, "lattice_thermal_diffusivity_mm2_per_s": 1.1, "isochoric_heat_capacity_MJ_per_m3_K": 2.54, "heat_carriers": {"median_free_path_nm": 20, "median_speed_km_per_s": 3.2, "median_lifetime_ps": 6.2, "percent_of_heat_capacity_that_carries_half_the_heat": 0.6}, "frequency_below_which_heat_is_carried_cm-1": {"50%": 65, "90%": 274}, "percent_of_heat_by_frequency_cm-1": {"0 to 50": 30, "50 to 100": 44, "100 to 150": 8, "150 to 200": 4, "200 to 250": 3, "250 to 300": 3, "300 to 350": 2, "350 to 400": 2, "over 400": 5}, "percent_of_heat_by_branch": {"1": 21, "2": 29, "3": 22, "4": 2, "5": 2, "6": 1, "7 to 66": 23}, "modes_that_carry_the_most_heat": [{"branch": 3, "at": "q = (0, 1/5, 0)", "equivalent_wavevectors": 2, "frequency_cm-1": 42, "speed_km_per_s": 6.2, "lifetime_ps": 20, "percent_of_heat": 5.5}, {"branch": 2, "at": "q = (1/5, 1/5, 0)", "equivalent_wavevectors": 4, "frequency_cm-1": 44, "speed_km_per_s": 3.6, "lifetime_ps": 20, "percent_of_heat": 4.4}, {"branch": 2, "at": "q = (1/5, 1/5, 1/5)", "equivalent_wavevectors": 8, "frequency_cm-1": 58, "speed_km_per_s": 3.5, "lifetime_ps": 9.8, "percent_of_heat": 3.6}, {"branch": 3, "at": "q = (0, 1/5, 1/5)", "equivalent_wavevectors": 4, "frequency_cm-1": 69, "speed_km_per_s": 5.5, "lifetime_ps": 6.3, "percent_of_heat": 3.2}, {"branch": 3, "at": "q = (0, 0, 1/5)", "equivalent_wavevectors": 2, "frequency_cm-1": 51, "speed_km_per_s": 5.2, "lifetime_ps": 10, "percent_of_heat": 2.9}, {"branch": 1, "at": "q = (1/5, 1/5, 1/5)", "equivalent_wavevectors": 8, "frequency_cm-1": 52, "speed_km_per_s": 3.3, "lifetime_ps": 7.3, "percent_of_heat": 2.5}, {"branch": 2, "at": "q = (0, 0, 1/5)", "equivalent_wavevectors": 2, "frequency_cm-1": 37, "speed_km_per_s": 3.9, "lifetime_ps": 15, "percent_of_heat": 2.4}, {"branch": 1, "at": "q = (0, 0, 1/5)", "equivalent_wavevectors": 2, "frequency_cm-1": 33, "speed_km_per_s": 3.6, "lifetime_ps": 17, "percent_of_heat": 2.4}], "heat_capacity_weighted_anharmonic_linewidth_percent_of_frequency": 3.4, "cubic_forces_at_classical_thermal_displacements_percent_of_harmonic": 14, "four_phonon_percent_of_heat_carrying_phonons_scattering": 17, "tunnelling_percent_of_conductivity": 19}, "ground_state": {"method": "r²SCAN", "program": "dft", "energy_above_hull_meV_per_atom": 0, "magnetic_order": "none"}, "notes_on_the_results": {"notes": ["The conductivity would be 25% higher without four-phonon scattering, and unchanged in the relaxation-time approximation.", "Our own correction for the longest sound waves, which phono3py's mesh samples poorly, gives 13% of the conductivity.", "The grains' walls are taken to scatter every phonon. The conductivity in grains includes 0.56 W/(m K) of tunnelling, which was calculated again with the walls' scattering added to the modes' widths. The values by axis within one grain include tunnelling.", "Tunnelling isn't calculated again for the mean values without four-phonon scattering and with one isotope of each element, but is held at 0.55 W/(m K).", "By the fitted force constants, the lowest optical mode at Γ is 82 cm⁻¹, with 100% of its kinetic energy on O (76% on O3 and 24% on O2); and the lowest mode of the waves that double the cell, at the zone-boundary point q = (0, 0, 1) ≡ (0, 1, 0), is 41 cm⁻¹, with 50% of its kinetic energy on O (39% on O3 and 12% on O2) and 46% on Te (46% on Te1). A mode can be low because its atoms are heavy, so these shares needn't show which atom is held most loosely.", "A separate calculation of its harmonic spectrum, by frozen waves, found no imaginary mode at its own wavevectors."]}, "run_times": {"this_property": ["Drawing of randomly displaced supercells: 3 s on 4 vCPUs (Intel Xeon).", "r²SCAN single point, 68 runs: from 9 s (66 atoms, 9 k-points) to 33 s (110 atoms, 12 k-points) on 16 vCPUs (AMD EPYC), summing to 23 min.", "r²SCAN DFPT permittivity and Born charges with their ground state (22 atoms, 72 k-points, further k-points of its own for the field's response): 44 s on 16 vCPUs (AMD EPYC).", "phono3py and FourPhonon, phonon Boltzmann transport with three-phonon scattering and randomly sampled four-phonon processes, after a fit of force constants to given forces (22 atoms, 250 three-phonon q-points): 6.2 min on 16 vCPUs (AMD EPYC).", "Together these used 7.9 vCPU-hours."]}}